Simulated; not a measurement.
{"series": "on several surfaces: SiH₂Me₂ binds at X–H and loses H as H₂", "what_changes": "the surface", "about": "These values are gathered from the members' own records, and the series may have further members that aren't given here. A pair of members is compared in the methods that have both. The methods disagree on it if two put it in opposite orders, each by more than any stated margin, and it's otherwise too close to tell if one is within that margin. Signs are counted likewise. A percentage is null where the mean size is within the margin. Agreement between methods doesn't show that they're right.", "quantities": [{"quantity": "the barrier from the lowest earlier minimum on the surface to the saddle, in eV", "methods_and_checks": [{"for": ["Si(100)-(2×1), with one H on each dimer atom"], "about": "Plane-wave PAW DFT on slabs in VASP 6.6.1, with no zero-point terms. A learned potential proposed the structures, r²SCAN+rVV10 converged them, and any other method is a single point on those. This sort of step hasn't been checked against measurements. Where 17 of our saddles' energies from the gas were set against experiments, mostly for small molecules on silicon and metals, r²SCAN+rVV10 was off by 0.38 eV on average (70% of their mean size), and too low in 16. On the same structures the error was 0.30 eV (55%) in rev-vdW-DF2, 0.28 eV (51%) in RPBE. These checks, and any counts of repeated searches, are from calculations in our DFT code, another code. On our DFT code's structures for 81 cases, VASP's barriers and energies differed from that code's by a mean 0.016 eV in r²SCAN+rVV10 (1.4% of their mean size), by 0.009 eV or less in HSE06-D3(BJ) and RPBE (under 1%), and by 0.031 eV in rev-vdW-DF2 (3%). In the 38 quickest of 64 cases that were repeated whole, r²SCAN+rVV10's values differed by a median 0.013 eV (1%). But three of those searches ended with another path or site, and had values up to fourfold, or 1.5 eV, apart. RPBE has no dispersion term, so can put a state that dispersion binds, as it does a large adsorbed molecule, far too high. The methods' agreement is therefore also counted without it. A value “on a cluster” is a hybrid's on the slab, corrected to the named method on a cluster that is cut from it, and so isn't independent of that hybrid's."}, {"for": ["amorphous SiO₂ with 4.1 OH per nm²", "α-cristobalite SiO₂(101) with 4.9 single silanols per nm²", "β-Si₃N₄(0001) with 6.0 NH₂ and 6.0 NH per nm²"], "about": "Plane-wave PAW DFT on slabs in VASP 6.6.1, with no zero-point terms. A learned potential proposed the structures, r²SCAN+rVV10 converged them, and any other method is a single point on those. This sort of step missed our check against measurements. Against 4 measured apparent activation energies, of silanes with silica's OH and of water with Al–CH₃, with zero-point terms added, r²SCAN+rVV10 was off by 0.27 eV on average (31% of their mean size), and too low in 2. On the same structures the error was 0.26 eV (30%) in HSE06-D3(BJ), 0.28 eV (33%) in rev-vdW-DF2, 0.48 eV (56%) in RPBE. Of 5 differences over 0.3 eV between those cases, r²SCAN+rVV10 had the right sign in 3, and was off by 0.45 eV (55%) on average. One reference was measured in supercritical CO₂, and one is our slope through two measured rates. No barrier of a metal precursor, or on a nitride, was checked. As a rough test of energies, one molecule's ligand exchanges in r²SCAN+rVV10 released this share of a whole cycle's measured heat, which includes the film's condensation: 72% for Al₂O₃. These checks, and any counts of repeated searches, are from calculations in our DFT code, another code. On our DFT code's structures for 81 cases, VASP's barriers and energies differed from that code's by a mean 0.016 eV in r²SCAN+rVV10 (1.4% of their mean size), by 0.009 eV or less in HSE06-D3(BJ) and RPBE (under 1%), and by 0.031 eV in rev-vdW-DF2 (3%). In the 38 quickest of 64 cases that were repeated whole, r²SCAN+rVV10's values differed by a median 0.013 eV (1%). But three of those searches ended with another path or site, and had values up to fourfold, or 1.5 eV, apart. RPBE has no dispersion term, so can put a state that dispersion binds, as it does a large adsorbed molecule, far too high. The methods' agreement is therefore also counted without it. A value “on a cluster” is a hybrid's on the slab, corrected to the named method on a cluster that is cut from it, and so isn't independent of that hybrid's."}, {"for": ["hydroxylated monoclinic HfO₂(-111), with 2.3 terminal OH and 2.3 bridging OH per nm²", "hydroxylated α-Al₂O₃(0001), with 15.3 bridging OH per nm²"], "about": "Plane-wave PAW DFT on slabs in VASP 6.6.1, with no zero-point terms. A learned potential proposed the structures, r²SCAN+rVV10 converged them, and any other method is a single point on those. This sort of step missed our check against measurements. Against 4 measured apparent activation energies, of silanes with silica's OH and of water with Al–CH₃, with zero-point terms added, r²SCAN+rVV10 was off by 0.27 eV on average (31% of their mean size), and too low in 2. On the same structures the error was 0.26 eV (30%) in HSE06-D3(BJ), 0.28 eV (33%) in rev-vdW-DF2, 0.48 eV (56%) in RPBE. Of 5 differences over 0.3 eV between those cases, r²SCAN+rVV10 had the right sign in 3, and was off by 0.45 eV (55%) on average. One reference was measured in supercritical CO₂, and one is our slope through two measured rates. No barrier of a metal precursor, or on a nitride, was checked. As a rough test of energies, one molecule's ligand exchanges in r²SCAN+rVV10 released this share of a whole cycle's measured heat, which includes the film's condensation: 72% for Al₂O₃. These checks, and any counts of repeated searches, are from calculations in our DFT code, another code. On our DFT code's structures for 81 cases, VASP's barriers and energies differed from that code's by a mean 0.016 eV in r²SCAN+rVV10 (1.4% of their mean size), by 0.009 eV or less in HSE06-D3(BJ) and RPBE (under 1%), and by 0.031 eV in rev-vdW-DF2 (3%). In the 38 quickest of 64 cases that were repeated whole, r²SCAN+rVV10's values differed by a median 0.013 eV (1%). But three of those searches ended with another path or site, and had values up to fourfold, or 1.5 eV, apart. RPBE has no dispersion term, so can put a state that dispersion binds, as it does a large adsorbed molecule, far too high. The methods' agreement is therefore also counted without it."}], "members": [{"member": "Si(100)-(2×1), with one H on each dimer atom", "r²SCAN+rVV10": 2.3, "CCSD(T) on a cluster": 2.62, "HSE06-D3(BJ)": 2.22, "rev-vdW-DF2": 2.09, "RPBE": 2.4, "ωB97M-V on a cluster": 2.5}, {"member": "amorphous SiO₂ with 4.1 OH per nm²", "note": "It lies at whichever site of one amorphous patch its own search chose, so a difference from another member can be that of their sites.", "r²SCAN+rVV10": 1.54, "CCSD(T) on a cluster": 1.88, "HSE06-D3(BJ)": 1.68, "rev-vdW-DF2": 1.49, "RPBE": 1.65, "ωB97M-V on a cluster": 1.82}, {"member": "hydroxylated monoclinic HfO₂(-111), with 2.3 terminal OH and 2.3 bridging OH per nm²", "note": "Its own record lists a doubt.", "r²SCAN+rVV10": 0.79, "HSE06-D3(BJ)": 0.9, "rev-vdW-DF2": 0.82, "RPBE": 1.17}, {"member": "hydroxylated α-Al₂O₃(0001), with 15.3 bridging OH per nm²", "note": "Its own record lists a doubt. Its saddle is very loose, or another motion's.", "r²SCAN+rVV10": 1.36, "HSE06-D3(BJ)": 1.36, "rev-vdW-DF2": 1.33, "RPBE": 1.84}, {"member": "α-cristobalite SiO₂(101) with 4.9 single silanols per nm²", "r²SCAN+rVV10": 1.58, "CCSD(T) on a cluster": 1.79, "HSE06-D3(BJ)": 1.68, "rev-vdW-DF2": 1.52, "RPBE": 1.7, "ωB97M-V on a cluster": 1.72}, {"member": "β-Si₃N₄(0001) with 6.0 NH₂ and 6.0 NH per nm²", "r²SCAN+rVV10": 1.54, "CCSD(T) on a cluster": 1.66, "HSE06-D3(BJ)": 1.48, "rev-vdW-DF2": 1.5, "RPBE": 1.88, "ωB97M-V on a cluster": 1.59}], "agreement": {"margin": 0.03, "all methods but CCSD(T) on a cluster and RPBE and ωB97M-V on a cluster": {"on_each_member's_sign": {"agree": 6, "disagree": 0}, "on_each_pair's_order": {"agree": 12, "disagree": 0, "too_close_to_tell": 3}}, "all methods": {"on_each_member's_sign": {"agree": 6, "disagree": 0}, "on_each_pair's_order": {"agree": 10, "disagree": 5}}, "HSE06-D3(BJ) against r²SCAN+rVV10": {"on_each_member's_sign": {"agree": 6, "disagree": 0}, "on_each_pair's_order": {"agree": 13, "disagree": 0, "too_close_to_tell": 2}, "mean_difference": 0.035, "mean_absolute_difference_as_percent_of_the_mean_size": 5.4, "mean_absolute_difference_in_changes_between_members_as_percent_of_their_mean_size": 20.8}, "rev-vdW-DF2 against r²SCAN+rVV10": {"on_each_member's_sign": {"agree": 6, "disagree": 0}, "on_each_pair's_order": {"agree": 12, "disagree": 0, "too_close_to_tell": 3}, "mean_difference": -0.06, "mean_absolute_difference_as_percent_of_the_mean_size": 4.6, "mean_absolute_difference_in_changes_between_members_as_percent_of_their_mean_size": 15.8}, "RPBE against r²SCAN+rVV10": {"on_each_member's_sign": {"agree": 6, "disagree": 0}, "on_each_pair's_order": {"agree": 11, "disagree": 3, "too_close_to_tell": 1}, "mean_difference": 0.255, "mean_absolute_difference_as_percent_of_the_mean_size": 16.8, "mean_absolute_difference_in_changes_between_members_as_percent_of_their_mean_size": 35.7}, "CCSD(T) on a cluster against r²SCAN+rVV10": {"on_each_member's_sign": {"agree": 4, "disagree": 0}, "on_each_pair's_order": {"agree": 4, "disagree": 1, "too_close_to_tell": 1}, "mean_difference": 0.247, "mean_absolute_difference_as_percent_of_the_mean_size": 14.2, "mean_absolute_difference_in_changes_between_members_as_percent_of_their_mean_size": 33.2}, "ωB97M-V on a cluster against r²SCAN+rVV10": {"on_each_member's_sign": {"agree": 4, "disagree": 0}, "on_each_pair's_order": {"agree": 4, "disagree": 1, "too_close_to_tell": 1}, "mean_difference": 0.168, "mean_absolute_difference_as_percent_of_the_mean_size": 9.6, "mean_absolute_difference_in_changes_between_members_as_percent_of_their_mean_size": 32.3}}}, {"quantity": "the largest rise on the whole way from the reactants to the products, any desorption included, in eV", "methods_and_checks": [{"for": ["Si(100)-(2×1), with one H on each dimer atom"], "about": "Plane-wave PAW DFT on slabs in VASP 6.6.1, with no zero-point terms. A learned potential proposed the structures, r²SCAN+rVV10 converged them, and any other method is a single point on those. This sort of step hasn't been checked against measurements. Where 17 of our saddles' energies from the gas were set against experiments, mostly for small molecules on silicon and metals, r²SCAN+rVV10 was off by 0.38 eV on average (70% of their mean size), and too low in 16. On the same structures the error was 0.30 eV (55%) in rev-vdW-DF2, 0.28 eV (51%) in RPBE. These checks, and any counts of repeated searches, are from calculations in our DFT code, another code. On our DFT code's structures for 81 cases, VASP's barriers and energies differed from that code's by a mean 0.016 eV in r²SCAN+rVV10 (1.4% of their mean size), by 0.009 eV or less in HSE06-D3(BJ) and RPBE (under 1%), and by 0.031 eV in rev-vdW-DF2 (3%). In the 38 quickest of 64 cases that were repeated whole, r²SCAN+rVV10's values differed by a median 0.013 eV (1%). But three of those searches ended with another path or site, and had values up to fourfold, or 1.5 eV, apart. RPBE has no dispersion term, so can put a state that dispersion binds, as it does a large adsorbed molecule, far too high. The methods' agreement is therefore also counted without it. A value “on a cluster” is a hybrid's on the slab, corrected to the named method on a cluster that is cut from it, and so isn't independent of that hybrid's."}, {"for": ["amorphous SiO₂ with 4.1 OH per nm²", "α-cristobalite SiO₂(101) with 4.9 single silanols per nm²", "β-Si₃N₄(0001) with 6.0 NH₂ and 6.0 NH per nm²"], "about": "Plane-wave PAW DFT on slabs in VASP 6.6.1, with no zero-point terms. A learned potential proposed the structures, r²SCAN+rVV10 converged them, and any other method is a single point on those. This sort of step missed our check against measurements. Against 4 measured apparent activation energies, of silanes with silica's OH and of water with Al–CH₃, with zero-point terms added, r²SCAN+rVV10 was off by 0.27 eV on average (31% of their mean size), and too low in 2. On the same structures the error was 0.26 eV (30%) in HSE06-D3(BJ), 0.28 eV (33%) in rev-vdW-DF2, 0.48 eV (56%) in RPBE. Of 5 differences over 0.3 eV between those cases, r²SCAN+rVV10 had the right sign in 3, and was off by 0.45 eV (55%) on average. One reference was measured in supercritical CO₂, and one is our slope through two measured rates. No barrier of a metal precursor, or on a nitride, was checked. As a rough test of energies, one molecule's ligand exchanges in r²SCAN+rVV10 released this share of a whole cycle's measured heat, which includes the film's condensation: 72% for Al₂O₃. These checks, and any counts of repeated searches, are from calculations in our DFT code, another code. On our DFT code's structures for 81 cases, VASP's barriers and energies differed from that code's by a mean 0.016 eV in r²SCAN+rVV10 (1.4% of their mean size), by 0.009 eV or less in HSE06-D3(BJ) and RPBE (under 1%), and by 0.031 eV in rev-vdW-DF2 (3%). In the 38 quickest of 64 cases that were repeated whole, r²SCAN+rVV10's values differed by a median 0.013 eV (1%). But three of those searches ended with another path or site, and had values up to fourfold, or 1.5 eV, apart. RPBE has no dispersion term, so can put a state that dispersion binds, as it does a large adsorbed molecule, far too high. The methods' agreement is therefore also counted without it. A value “on a cluster” is a hybrid's on the slab, corrected to the named method on a cluster that is cut from it, and so isn't independent of that hybrid's."}, {"for": ["hydroxylated monoclinic HfO₂(-111), with 2.3 terminal OH and 2.3 bridging OH per nm²", "hydroxylated α-Al₂O₃(0001), with 15.3 bridging OH per nm²"], "about": "Plane-wave PAW DFT on slabs in VASP 6.6.1, with no zero-point terms. A learned potential proposed the structures, r²SCAN+rVV10 converged them, and any other method is a single point on those. This sort of step missed our check against measurements. Against 4 measured apparent activation energies, of silanes with silica's OH and of water with Al–CH₃, with zero-point terms added, r²SCAN+rVV10 was off by 0.27 eV on average (31% of their mean size), and too low in 2. On the same structures the error was 0.26 eV (30%) in HSE06-D3(BJ), 0.28 eV (33%) in rev-vdW-DF2, 0.48 eV (56%) in RPBE. Of 5 differences over 0.3 eV between those cases, r²SCAN+rVV10 had the right sign in 3, and was off by 0.45 eV (55%) on average. One reference was measured in supercritical CO₂, and one is our slope through two measured rates. No barrier of a metal precursor, or on a nitride, was checked. As a rough test of energies, one molecule's ligand exchanges in r²SCAN+rVV10 released this share of a whole cycle's measured heat, which includes the film's condensation: 72% for Al₂O₃. These checks, and any counts of repeated searches, are from calculations in our DFT code, another code. On our DFT code's structures for 81 cases, VASP's barriers and energies differed from that code's by a mean 0.016 eV in r²SCAN+rVV10 (1.4% of their mean size), by 0.009 eV or less in HSE06-D3(BJ) and RPBE (under 1%), and by 0.031 eV in rev-vdW-DF2 (3%). In the 38 quickest of 64 cases that were repeated whole, r²SCAN+rVV10's values differed by a median 0.013 eV (1%). But three of those searches ended with another path or site, and had values up to fourfold, or 1.5 eV, apart. RPBE has no dispersion term, so can put a state that dispersion binds, as it does a large adsorbed molecule, far too high. The methods' agreement is therefore also counted without it."}], "members": [{"member": "Si(100)-(2×1), with one H on each dimer atom", "r²SCAN+rVV10": 2.3, "CCSD(T) on a cluster": 2.62, "HSE06-D3(BJ)": 2.22, "rev-vdW-DF2": 2.09, "RPBE": 2.63, "ωB97M-V on a cluster": 2.5}, {"member": "amorphous SiO₂ with 4.1 OH per nm²", "note": "It lies at whichever site of one amorphous patch its own search chose, so a difference from another member can be that of their sites.", "r²SCAN+rVV10": 1.54, "CCSD(T) on a cluster": 1.88, "HSE06-D3(BJ)": 1.68, "rev-vdW-DF2": 1.49, "RPBE": 1.8, "ωB97M-V on a cluster": 1.82}, {"member": "hydroxylated monoclinic HfO₂(-111), with 2.3 terminal OH and 2.3 bridging OH per nm²", "note": "Its own record lists a doubt.", "r²SCAN+rVV10": 0.79, "HSE06-D3(BJ)": 0.9, "rev-vdW-DF2": 0.82, "RPBE": 1.38}, {"member": "hydroxylated α-Al₂O₃(0001), with 15.3 bridging OH per nm²", "note": "Its own record lists a doubt. Its saddle is very loose, or another motion's.", "r²SCAN+rVV10": 1.36, "HSE06-D3(BJ)": 1.36, "rev-vdW-DF2": 1.33, "RPBE": 2.03}, {"member": "α-cristobalite SiO₂(101) with 4.9 single silanols per nm²", "r²SCAN+rVV10": 1.58, "CCSD(T) on a cluster": 1.79, "HSE06-D3(BJ)": 1.68, "rev-vdW-DF2": 1.52, "RPBE": 1.89, "ωB97M-V on a cluster": 1.72}, {"member": "β-Si₃N₄(0001) with 6.0 NH₂ and 6.0 NH per nm²", "r²SCAN+rVV10": 1.54, "CCSD(T) on a cluster": 1.66, "HSE06-D3(BJ)": 1.48, "rev-vdW-DF2": 1.5, "RPBE": 2.06, "ωB97M-V on a cluster": 1.59}], "agreement": {"margin": 0.03, "all methods but CCSD(T) on a cluster and RPBE and ωB97M-V on a cluster": {"on_each_member's_sign": {"agree": 6, "disagree": 0}, "on_each_pair's_order": {"agree": 12, "disagree": 0, "too_close_to_tell": 3}}, "all methods": {"on_each_member's_sign": {"agree": 6, "disagree": 0}, "on_each_pair's_order": {"agree": 9, "disagree": 5, "too_close_to_tell": 1}}, "HSE06-D3(BJ) against r²SCAN+rVV10": {"on_each_member's_sign": {"agree": 6, "disagree": 0}, "on_each_pair's_order": {"agree": 13, "disagree": 0, "too_close_to_tell": 2}, "mean_difference": 0.035, "mean_absolute_difference_as_percent_of_the_mean_size": 5.4, "mean_absolute_difference_in_changes_between_members_as_percent_of_their_mean_size": 20.8}, "rev-vdW-DF2 against r²SCAN+rVV10": {"on_each_member's_sign": {"agree": 6, "disagree": 0}, "on_each_pair's_order": {"agree": 12, "disagree": 0, "too_close_to_tell": 3}, "mean_difference": -0.06, "mean_absolute_difference_as_percent_of_the_mean_size": 4.6, "mean_absolute_difference_in_changes_between_members_as_percent_of_their_mean_size": 15.8}, "RPBE against r²SCAN+rVV10": {"on_each_member's_sign": {"agree": 6, "disagree": 0}, "on_each_pair's_order": {"agree": 10, "disagree": 3, "too_close_to_tell": 2}, "mean_difference": 0.447, "mean_absolute_difference_as_percent_of_the_mean_size": 29.4, "mean_absolute_difference_in_changes_between_members_as_percent_of_their_mean_size": 37.5}, "CCSD(T) on a cluster against r²SCAN+rVV10": {"on_each_member's_sign": {"agree": 4, "disagree": 0}, "on_each_pair's_order": {"agree": 4, "disagree": 1, "too_close_to_tell": 1}, "mean_difference": 0.247, "mean_absolute_difference_as_percent_of_the_mean_size": 14.2, "mean_absolute_difference_in_changes_between_members_as_percent_of_their_mean_size": 33.2}, "ωB97M-V on a cluster against r²SCAN+rVV10": {"on_each_member's_sign": {"agree": 4, "disagree": 0}, "on_each_pair's_order": {"agree": 4, "disagree": 1, "too_close_to_tell": 1}, "mean_difference": 0.168, "mean_absolute_difference_as_percent_of_the_mean_size": 9.6, "mean_absolute_difference_in_changes_between_members_as_percent_of_their_mean_size": 32.3}}}, {"quantity": "the saddle's energy from the gas, in eV", "methods_and_checks": [{"for": ["Si(100)-(2×1), with one H on each dimer atom"], "about": "Plane-wave PAW DFT on slabs in VASP 6.6.1, with no zero-point terms. A learned potential proposed the structures, r²SCAN+rVV10 converged them, and any other method is a single point on those. This sort of step hasn't been checked against measurements. Where 17 of our saddles' energies from the gas were set against experiments, mostly for small molecules on silicon and metals, r²SCAN+rVV10 was off by 0.38 eV on average (70% of their mean size), and too low in 16. On the same structures the error was 0.30 eV (55%) in rev-vdW-DF2, 0.28 eV (51%) in RPBE. These checks, and any counts of repeated searches, are from calculations in our DFT code, another code. On our DFT code's structures for 81 cases, VASP's barriers and energies differed from that code's by a mean 0.016 eV in r²SCAN+rVV10 (1.4% of their mean size), by 0.009 eV or less in HSE06-D3(BJ) and RPBE (under 1%), and by 0.031 eV in rev-vdW-DF2 (3%). In the 38 quickest of 64 cases that were repeated whole, r²SCAN+rVV10's values differed by a median 0.013 eV (1%). But three of those searches ended with another path or site, and had values up to fourfold, or 1.5 eV, apart. RPBE has no dispersion term, so can put a state that dispersion binds, as it does a large adsorbed molecule, far too high. The methods' agreement is therefore also counted without it. A value “on a cluster” is a hybrid's on the slab, corrected to the named method on a cluster that is cut from it, and so isn't independent of that hybrid's."}, {"for": ["amorphous SiO₂ with 4.1 OH per nm²", "α-cristobalite SiO₂(101) with 4.9 single silanols per nm²", "β-Si₃N₄(0001) with 6.0 NH₂ and 6.0 NH per nm²"], "about": "Plane-wave PAW DFT on slabs in VASP 6.6.1, with no zero-point terms. A learned potential proposed the structures, r²SCAN+rVV10 converged them, and any other method is a single point on those. This sort of step missed our check against measurements. Against 4 measured apparent activation energies, of silanes with silica's OH and of water with Al–CH₃, with zero-point terms added, r²SCAN+rVV10 was off by 0.27 eV on average (31% of their mean size), and too low in 2. On the same structures the error was 0.26 eV (30%) in HSE06-D3(BJ), 0.28 eV (33%) in rev-vdW-DF2, 0.48 eV (56%) in RPBE. Of 5 differences over 0.3 eV between those cases, r²SCAN+rVV10 had the right sign in 3, and was off by 0.45 eV (55%) on average. One reference was measured in supercritical CO₂, and one is our slope through two measured rates. No barrier of a metal precursor, or on a nitride, was checked. As a rough test of energies, one molecule's ligand exchanges in r²SCAN+rVV10 released this share of a whole cycle's measured heat, which includes the film's condensation: 72% for Al₂O₃. These checks, and any counts of repeated searches, are from calculations in our DFT code, another code. On our DFT code's structures for 81 cases, VASP's barriers and energies differed from that code's by a mean 0.016 eV in r²SCAN+rVV10 (1.4% of their mean size), by 0.009 eV or less in HSE06-D3(BJ) and RPBE (under 1%), and by 0.031 eV in rev-vdW-DF2 (3%). In the 38 quickest of 64 cases that were repeated whole, r²SCAN+rVV10's values differed by a median 0.013 eV (1%). But three of those searches ended with another path or site, and had values up to fourfold, or 1.5 eV, apart. RPBE has no dispersion term, so can put a state that dispersion binds, as it does a large adsorbed molecule, far too high. The methods' agreement is therefore also counted without it. A value “on a cluster” is a hybrid's on the slab, corrected to the named method on a cluster that is cut from it, and so isn't independent of that hybrid's."}, {"for": ["hydroxylated monoclinic HfO₂(-111), with 2.3 terminal OH and 2.3 bridging OH per nm²", "hydroxylated α-Al₂O₃(0001), with 15.3 bridging OH per nm²"], "about": "Plane-wave PAW DFT on slabs in VASP 6.6.1, with no zero-point terms. A learned potential proposed the structures, r²SCAN+rVV10 converged them, and any other method is a single point on those. This sort of step missed our check against measurements. Against 4 measured apparent activation energies, of silanes with silica's OH and of water with Al–CH₃, with zero-point terms added, r²SCAN+rVV10 was off by 0.27 eV on average (31% of their mean size), and too low in 2. On the same structures the error was 0.26 eV (30%) in HSE06-D3(BJ), 0.28 eV (33%) in rev-vdW-DF2, 0.48 eV (56%) in RPBE. Of 5 differences over 0.3 eV between those cases, r²SCAN+rVV10 had the right sign in 3, and was off by 0.45 eV (55%) on average. One reference was measured in supercritical CO₂, and one is our slope through two measured rates. No barrier of a metal precursor, or on a nitride, was checked. As a rough test of energies, one molecule's ligand exchanges in r²SCAN+rVV10 released this share of a whole cycle's measured heat, which includes the film's condensation: 72% for Al₂O₃. These checks, and any counts of repeated searches, are from calculations in our DFT code, another code. On our DFT code's structures for 81 cases, VASP's barriers and energies differed from that code's by a mean 0.016 eV in r²SCAN+rVV10 (1.4% of their mean size), by 0.009 eV or less in HSE06-D3(BJ) and RPBE (under 1%), and by 0.031 eV in rev-vdW-DF2 (3%). In the 38 quickest of 64 cases that were repeated whole, r²SCAN+rVV10's values differed by a median 0.013 eV (1%). But three of those searches ended with another path or site, and had values up to fourfold, or 1.5 eV, apart. RPBE has no dispersion term, so can put a state that dispersion binds, as it does a large adsorbed molecule, far too high. The methods' agreement is therefore also counted without it."}], "members": [{"member": "Si(100)-(2×1), with one H on each dimer atom", "r²SCAN+rVV10": 2.03, "CCSD(T) on a cluster": 2.27, "HSE06-D3(BJ)": 1.82, "rev-vdW-DF2": 1.78, "RPBE": 2.63, "ωB97M-V on a cluster": 2.14}, {"member": "amorphous SiO₂ with 4.1 OH per nm²", "note": "It lies at whichever site of one amorphous patch its own search chose, so a difference from another member can be that of their sites.", "r²SCAN+rVV10": 0.93, "CCSD(T) on a cluster": 1.19, "HSE06-D3(BJ)": 0.96, "rev-vdW-DF2": 0.88, "RPBE": 1.8, "ωB97M-V on a cluster": 1.13}, {"member": "hydroxylated monoclinic HfO₂(-111), with 2.3 terminal OH and 2.3 bridging OH per nm²", "note": "Its own record lists a doubt.", "r²SCAN+rVV10": 0.04, "HSE06-D3(BJ)": 0.05, "rev-vdW-DF2": 0.19, "RPBE": 1.38}, {"member": "hydroxylated α-Al₂O₃(0001), with 15.3 bridging OH per nm²", "note": "Its own record lists a doubt. Its saddle is very loose, or another motion's.", "r²SCAN+rVV10": 0.94, "HSE06-D3(BJ)": 0.85, "rev-vdW-DF2": 0.93, "RPBE": 2.03}, {"member": "α-cristobalite SiO₂(101) with 4.9 single silanols per nm²", "r²SCAN+rVV10": 1.18, "CCSD(T) on a cluster": 1.39, "HSE06-D3(BJ)": 1.23, "rev-vdW-DF2": 1.15, "RPBE": 1.89, "ωB97M-V on a cluster": 1.31}, {"member": "β-Si₃N₄(0001) with 6.0 NH₂ and 6.0 NH per nm²", "r²SCAN+rVV10": 1.19, "CCSD(T) on a cluster": 1.27, "HSE06-D3(BJ)": 1.07, "rev-vdW-DF2": 1.18, "RPBE": 2.06, "ωB97M-V on a cluster": 1.2}], "agreement": {"margin": 0.03, "all methods but CCSD(T) on a cluster and RPBE and ωB97M-V on a cluster": {"on_each_member's_sign": {"agree": 6, "disagree": 0}, "on_each_pair's_order": {"agree": 13, "disagree": 1, "too_close_to_tell": 1}}, "all methods": {"on_each_member's_sign": {"agree": 6, "disagree": 0}, "on_each_pair's_order": {"agree": 11, "disagree": 3, "too_close_to_tell": 1}}, "HSE06-D3(BJ) against r²SCAN+rVV10": {"on_each_member's_sign": {"agree": 6, "disagree": 0}, "on_each_pair's_order": {"agree": 13, "disagree": 0, "too_close_to_tell": 2}, "mean_difference": -0.055, "mean_absolute_difference_as_percent_of_the_mean_size": 8.1, "mean_absolute_difference_in_changes_between_members_as_percent_of_their_mean_size": 16.9}, "rev-vdW-DF2 against r²SCAN+rVV10": {"on_each_member's_sign": {"agree": 6, "disagree": 0}, "on_each_pair's_order": {"agree": 13, "disagree": 0, "too_close_to_tell": 2}, "mean_difference": -0.0333, "mean_absolute_difference_as_percent_of_the_mean_size": 7.9, "mean_absolute_difference_in_changes_between_members_as_percent_of_their_mean_size": 19.5}, "RPBE against r²SCAN+rVV10": {"on_each_member's_sign": {"agree": 6, "disagree": 0}, "on_each_pair's_order": {"agree": 11, "disagree": 1, "too_close_to_tell": 3}, "mean_difference": 0.913, "mean_absolute_difference_as_percent_of_the_mean_size": 86.8, "mean_absolute_difference_in_changes_between_members_as_percent_of_their_mean_size": 44.1}, "CCSD(T) on a cluster against r²SCAN+rVV10": {"on_each_member's_sign": {"agree": 4, "disagree": 0}, "on_each_pair's_order": {"agree": 5, "disagree": 0, "too_close_to_tell": 1}, "mean_difference": 0.198, "mean_absolute_difference_as_percent_of_the_mean_size": 14.8, "mean_absolute_difference_in_changes_between_members_as_percent_of_their_mean_size": 17.2}, "ωB97M-V on a cluster against r²SCAN+rVV10": {"on_each_member's_sign": {"agree": 4, "disagree": 0}, "on_each_pair's_order": {"agree": 5, "disagree": 0, "too_close_to_tell": 1}, "mean_difference": 0.113, "mean_absolute_difference_as_percent_of_the_mean_size": 8.4, "mean_absolute_difference_in_changes_between_members_as_percent_of_their_mean_size": 17.8}}}, {"quantity": "the adsorption energy, in eV", "methods_and_checks": [{"for": ["Si(100)-(2×1), with one H on each dimer atom"], "about": "Plane-wave PAW DFT on slabs in VASP 6.6.1, with no zero-point terms. A learned potential proposed the structures, r²SCAN+rVV10 converged them, and any other method is a single point on those. This sort of step hasn't been checked against measurements. Where 17 of our saddles' energies from the gas were set against experiments, mostly for small molecules on silicon and metals, r²SCAN+rVV10 was off by 0.38 eV on average (70% of their mean size), and too low in 16. On the same structures the error was 0.30 eV (55%) in rev-vdW-DF2, 0.28 eV (51%) in RPBE. These checks, and any counts of repeated searches, are from calculations in our DFT code, another code. On our DFT code's structures for 81 cases, VASP's barriers and energies differed from that code's by a mean 0.016 eV in r²SCAN+rVV10 (1.4% of their mean size), by 0.009 eV or less in HSE06-D3(BJ) and RPBE (under 1%), and by 0.031 eV in rev-vdW-DF2 (3%). In the 38 quickest of 64 cases that were repeated whole, r²SCAN+rVV10's values differed by a median 0.013 eV (1%). But three of those searches ended with another path or site, and had values up to fourfold, or 1.5 eV, apart. RPBE has no dispersion term, so can put a state that dispersion binds, as it does a large adsorbed molecule, far too high. The methods' agreement is therefore also counted without it. A value “on a cluster” is a hybrid's on the slab, corrected to the named method on a cluster that is cut from it, and so isn't independent of that hybrid's."}, {"for": ["amorphous SiO₂ with 4.1 OH per nm²", "α-cristobalite SiO₂(101) with 4.9 single silanols per nm²", "β-Si₃N₄(0001) with 6.0 NH₂ and 6.0 NH per nm²"], "about": "Plane-wave PAW DFT on slabs in VASP 6.6.1, with no zero-point terms. A learned potential proposed the structures, r²SCAN+rVV10 converged them, and any other method is a single point on those. This sort of step missed our check against measurements. Against 4 measured apparent activation energies, of silanes with silica's OH and of water with Al–CH₃, with zero-point terms added, r²SCAN+rVV10 was off by 0.27 eV on average (31% of their mean size), and too low in 2. On the same structures the error was 0.26 eV (30%) in HSE06-D3(BJ), 0.28 eV (33%) in rev-vdW-DF2, 0.48 eV (56%) in RPBE. Of 5 differences over 0.3 eV between those cases, r²SCAN+rVV10 had the right sign in 3, and was off by 0.45 eV (55%) on average. One reference was measured in supercritical CO₂, and one is our slope through two measured rates. No barrier of a metal precursor, or on a nitride, was checked. As a rough test of energies, one molecule's ligand exchanges in r²SCAN+rVV10 released this share of a whole cycle's measured heat, which includes the film's condensation: 72% for Al₂O₃. These checks, and any counts of repeated searches, are from calculations in our DFT code, another code. On our DFT code's structures for 81 cases, VASP's barriers and energies differed from that code's by a mean 0.016 eV in r²SCAN+rVV10 (1.4% of their mean size), by 0.009 eV or less in HSE06-D3(BJ) and RPBE (under 1%), and by 0.031 eV in rev-vdW-DF2 (3%). In the 38 quickest of 64 cases that were repeated whole, r²SCAN+rVV10's values differed by a median 0.013 eV (1%). But three of those searches ended with another path or site, and had values up to fourfold, or 1.5 eV, apart. RPBE has no dispersion term, so can put a state that dispersion binds, as it does a large adsorbed molecule, far too high. The methods' agreement is therefore also counted without it. A value “on a cluster” is a hybrid's on the slab, corrected to the named method on a cluster that is cut from it, and so isn't independent of that hybrid's."}, {"for": ["hydroxylated monoclinic HfO₂(-111), with 2.3 terminal OH and 2.3 bridging OH per nm²", "hydroxylated α-Al₂O₃(0001), with 15.3 bridging OH per nm²"], "about": "Plane-wave PAW DFT on slabs in VASP 6.6.1, with no zero-point terms. A learned potential proposed the structures, r²SCAN+rVV10 converged them, and any other method is a single point on those. This sort of step missed our check against measurements. Against 4 measured apparent activation energies, of silanes with silica's OH and of water with Al–CH₃, with zero-point terms added, r²SCAN+rVV10 was off by 0.27 eV on average (31% of their mean size), and too low in 2. On the same structures the error was 0.26 eV (30%) in HSE06-D3(BJ), 0.28 eV (33%) in rev-vdW-DF2, 0.48 eV (56%) in RPBE. Of 5 differences over 0.3 eV between those cases, r²SCAN+rVV10 had the right sign in 3, and was off by 0.45 eV (55%) on average. One reference was measured in supercritical CO₂, and one is our slope through two measured rates. No barrier of a metal precursor, or on a nitride, was checked. As a rough test of energies, one molecule's ligand exchanges in r²SCAN+rVV10 released this share of a whole cycle's measured heat, which includes the film's condensation: 72% for Al₂O₃. These checks, and any counts of repeated searches, are from calculations in our DFT code, another code. On our DFT code's structures for 81 cases, VASP's barriers and energies differed from that code's by a mean 0.016 eV in r²SCAN+rVV10 (1.4% of their mean size), by 0.009 eV or less in HSE06-D3(BJ) and RPBE (under 1%), and by 0.031 eV in rev-vdW-DF2 (3%). In the 38 quickest of 64 cases that were repeated whole, r²SCAN+rVV10's values differed by a median 0.013 eV (1%). But three of those searches ended with another path or site, and had values up to fourfold, or 1.5 eV, apart. RPBE has no dispersion term, so can put a state that dispersion binds, as it does a large adsorbed molecule, far too high. The methods' agreement is therefore also counted without it."}], "members": [{"member": "Si(100)-(2×1), with one H on each dimer atom", "r²SCAN+rVV10": -0.27, "CCSD(T) on a cluster": -0.35, "HSE06-D3(BJ)": -0.4, "rev-vdW-DF2": -0.3, "RPBE": 0.23, "ωB97M-V on a cluster": -0.37}, {"member": "amorphous SiO₂ with 4.1 OH per nm²", "note": "It lies at whichever site of one amorphous patch its own search chose, so a difference from another member can be that of their sites.", "r²SCAN+rVV10": -0.6, "CCSD(T) on a cluster": -0.69, "HSE06-D3(BJ)": -0.72, "rev-vdW-DF2": -0.62, "RPBE": 0.15, "ωB97M-V on a cluster": -0.69}, {"member": "hydroxylated monoclinic HfO₂(-111), with 2.3 terminal OH and 2.3 bridging OH per nm²", "note": "Its own record lists a doubt.", "r²SCAN+rVV10": -0.74, "HSE06-D3(BJ)": -0.85, "rev-vdW-DF2": -0.64, "RPBE": 0.21}, {"member": "hydroxylated α-Al₂O₃(0001), with 15.3 bridging OH per nm²", "note": "Its own record lists a doubt.", "r²SCAN+rVV10": -0.42, "HSE06-D3(BJ)": -0.5, "rev-vdW-DF2": -0.39, "RPBE": 0.19}, {"member": "α-cristobalite SiO₂(101) with 4.9 single silanols per nm²", "r²SCAN+rVV10": -0.4, "CCSD(T) on a cluster": -0.4, "HSE06-D3(BJ)": -0.46, "rev-vdW-DF2": -0.37, "RPBE": 0.19, "ωB97M-V on a cluster": -0.42}, {"member": "β-Si₃N₄(0001) with 6.0 NH₂ and 6.0 NH per nm²", "r²SCAN+rVV10": -0.35, "CCSD(T) on a cluster": -0.39, "HSE06-D3(BJ)": -0.41, "rev-vdW-DF2": -0.33, "RPBE": 0.18, "ωB97M-V on a cluster": -0.39}], "agreement": {"margin": 0.03, "all methods but CCSD(T) on a cluster and RPBE and ωB97M-V on a cluster": {"on_each_member's_sign": {"agree": 6, "disagree": 0}, "on_each_pair's_order": {"agree": 12, "disagree": 0, "too_close_to_tell": 3}}, "all methods": {"on_each_member's_sign": {"agree": 0, "disagree": 6}, "on_each_pair's_order": {"agree": 5, "disagree": 1, "too_close_to_tell": 9}}, "HSE06-D3(BJ) against r²SCAN+rVV10": {"on_each_member's_sign": {"agree": 6, "disagree": 0}, "on_each_pair's_order": {"agree": 13, "disagree": 0, "too_close_to_tell": 2}, "mean_difference": -0.0933, "mean_absolute_difference_as_percent_of_the_mean_size": 20.1, "mean_absolute_difference_in_changes_between_members_as_percent_of_their_mean_size": 17.9}, "rev-vdW-DF2 against r²SCAN+rVV10": {"on_each_member's_sign": {"agree": 6, "disagree": 0}, "on_each_pair's_order": {"agree": 12, "disagree": 0, "too_close_to_tell": 3}, "mean_difference": 0.0217, "mean_absolute_difference_as_percent_of_the_mean_size": 8.3, "mean_absolute_difference_in_changes_between_members_as_percent_of_their_mean_size": 26.0}, "RPBE against r²SCAN+rVV10": {"on_each_member's_sign": {"agree": 0, "disagree": 6}, "on_each_pair's_order": {"agree": 6, "disagree": 1, "too_close_to_tell": 8}, "mean_difference": 0.655, "mean_absolute_difference_as_percent_of_the_mean_size": 141.4, "mean_absolute_difference_in_changes_between_members_as_percent_of_their_mean_size": 93.9}, "CCSD(T) on a cluster against r²SCAN+rVV10": {"on_each_member's_sign": {"agree": 4, "disagree": 0}, "on_each_pair's_order": {"agree": 5, "disagree": 0, "too_close_to_tell": 1}, "mean_difference": -0.0525, "mean_absolute_difference_as_percent_of_the_mean_size": 13.0, "mean_absolute_difference_in_changes_between_members_as_percent_of_their_mean_size": 29.8}, "ωB97M-V on a cluster against r²SCAN+rVV10": {"on_each_member's_sign": {"agree": 4, "disagree": 0}, "on_each_pair's_order": {"agree": 4, "disagree": 0, "too_close_to_tell": 2}, "mean_difference": -0.0625, "mean_absolute_difference_as_percent_of_the_mean_size": 15.4, "mean_absolute_difference_in_changes_between_members_as_percent_of_their_mean_size": 27.9}}}, {"quantity": "the reaction energy, in eV", "methods_and_checks": [{"for": ["Si(100)-(2×1), with one H on each dimer atom"], "about": "Plane-wave PAW DFT on slabs in VASP 6.6.1, with no zero-point terms. A learned potential proposed the structures, r²SCAN+rVV10 converged them, and any other method is a single point on those. This sort of step hasn't been checked against measurements. Where 17 of our saddles' energies from the gas were set against experiments, mostly for small molecules on silicon and metals, r²SCAN+rVV10 was off by 0.38 eV on average (70% of their mean size), and too low in 16. On the same structures the error was 0.30 eV (55%) in rev-vdW-DF2, 0.28 eV (51%) in RPBE. These checks, and any counts of repeated searches, are from calculations in our DFT code, another code. On our DFT code's structures for 81 cases, VASP's barriers and energies differed from that code's by a mean 0.016 eV in r²SCAN+rVV10 (1.4% of their mean size), by 0.009 eV or less in HSE06-D3(BJ) and RPBE (under 1%), and by 0.031 eV in rev-vdW-DF2 (3%). In the 38 quickest of 64 cases that were repeated whole, r²SCAN+rVV10's values differed by a median 0.013 eV (1%). But three of those searches ended with another path or site, and had values up to fourfold, or 1.5 eV, apart. RPBE has no dispersion term, so can put a state that dispersion binds, as it does a large adsorbed molecule, far too high. The methods' agreement is therefore also counted without it. A value “on a cluster” is a hybrid's on the slab, corrected to the named method on a cluster that is cut from it, and so isn't independent of that hybrid's."}, {"for": ["amorphous SiO₂ with 4.1 OH per nm²", "α-cristobalite SiO₂(101) with 4.9 single silanols per nm²", "β-Si₃N₄(0001) with 6.0 NH₂ and 6.0 NH per nm²"], "about": "Plane-wave PAW DFT on slabs in VASP 6.6.1, with no zero-point terms. A learned potential proposed the structures, r²SCAN+rVV10 converged them, and any other method is a single point on those. This sort of step missed our check against measurements. Against 4 measured apparent activation energies, of silanes with silica's OH and of water with Al–CH₃, with zero-point terms added, r²SCAN+rVV10 was off by 0.27 eV on average (31% of their mean size), and too low in 2. On the same structures the error was 0.26 eV (30%) in HSE06-D3(BJ), 0.28 eV (33%) in rev-vdW-DF2, 0.48 eV (56%) in RPBE. Of 5 differences over 0.3 eV between those cases, r²SCAN+rVV10 had the right sign in 3, and was off by 0.45 eV (55%) on average. One reference was measured in supercritical CO₂, and one is our slope through two measured rates. No barrier of a metal precursor, or on a nitride, was checked. As a rough test of energies, one molecule's ligand exchanges in r²SCAN+rVV10 released this share of a whole cycle's measured heat, which includes the film's condensation: 72% for Al₂O₃. These checks, and any counts of repeated searches, are from calculations in our DFT code, another code. On our DFT code's structures for 81 cases, VASP's barriers and energies differed from that code's by a mean 0.016 eV in r²SCAN+rVV10 (1.4% of their mean size), by 0.009 eV or less in HSE06-D3(BJ) and RPBE (under 1%), and by 0.031 eV in rev-vdW-DF2 (3%). In the 38 quickest of 64 cases that were repeated whole, r²SCAN+rVV10's values differed by a median 0.013 eV (1%). But three of those searches ended with another path or site, and had values up to fourfold, or 1.5 eV, apart. RPBE has no dispersion term, so can put a state that dispersion binds, as it does a large adsorbed molecule, far too high. The methods' agreement is therefore also counted without it. A value “on a cluster” is a hybrid's on the slab, corrected to the named method on a cluster that is cut from it, and so isn't independent of that hybrid's."}, {"for": ["hydroxylated monoclinic HfO₂(-111), with 2.3 terminal OH and 2.3 bridging OH per nm²", "hydroxylated α-Al₂O₃(0001), with 15.3 bridging OH per nm²"], "about": "Plane-wave PAW DFT on slabs in VASP 6.6.1, with no zero-point terms. A learned potential proposed the structures, r²SCAN+rVV10 converged them, and any other method is a single point on those. This sort of step missed our check against measurements. Against 4 measured apparent activation energies, of silanes with silica's OH and of water with Al–CH₃, with zero-point terms added, r²SCAN+rVV10 was off by 0.27 eV on average (31% of their mean size), and too low in 2. On the same structures the error was 0.26 eV (30%) in HSE06-D3(BJ), 0.28 eV (33%) in rev-vdW-DF2, 0.48 eV (56%) in RPBE. Of 5 differences over 0.3 eV between those cases, r²SCAN+rVV10 had the right sign in 3, and was off by 0.45 eV (55%) on average. One reference was measured in supercritical CO₂, and one is our slope through two measured rates. No barrier of a metal precursor, or on a nitride, was checked. As a rough test of energies, one molecule's ligand exchanges in r²SCAN+rVV10 released this share of a whole cycle's measured heat, which includes the film's condensation: 72% for Al₂O₃. These checks, and any counts of repeated searches, are from calculations in our DFT code, another code. On our DFT code's structures for 81 cases, VASP's barriers and energies differed from that code's by a mean 0.016 eV in r²SCAN+rVV10 (1.4% of their mean size), by 0.009 eV or less in HSE06-D3(BJ) and RPBE (under 1%), and by 0.031 eV in rev-vdW-DF2 (3%). In the 38 quickest of 64 cases that were repeated whole, r²SCAN+rVV10's values differed by a median 0.013 eV (1%). But three of those searches ended with another path or site, and had values up to fourfold, or 1.5 eV, apart. RPBE has no dispersion term, so can put a state that dispersion binds, as it does a large adsorbed molecule, far too high. The methods' agreement is therefore also counted without it."}], "members": [{"member": "Si(100)-(2×1), with one H on each dimer atom", "r²SCAN+rVV10": -0.25, "CCSD(T) on a cluster": -0.26, "HSE06-D3(BJ)": -0.39, "rev-vdW-DF2": -0.34, "RPBE": 0.16, "ωB97M-V on a cluster": -0.21}, {"member": "amorphous SiO₂ with 4.1 OH per nm²", "note": "It lies at whichever site of one amorphous patch its own search chose, so a difference from another member can be that of their sites.", "r²SCAN+rVV10": -1.35, "HSE06-D3(BJ)": -1.33, "rev-vdW-DF2": -1.32, "RPBE": -0.78}, {"member": "hydroxylated monoclinic HfO₂(-111), with 2.3 terminal OH and 2.3 bridging OH per nm²", "note": "Its own record lists a doubt.", "r²SCAN+rVV10": -1.47, "HSE06-D3(BJ)": -1.48, "rev-vdW-DF2": -1.35, "RPBE": -0.65}, {"member": "hydroxylated α-Al₂O₃(0001), with 15.3 bridging OH per nm²", "note": "Its own record lists a doubt.", "r²SCAN+rVV10": -1.08, "HSE06-D3(BJ)": -1.08, "rev-vdW-DF2": -1.02, "RPBE": -0.11}, {"member": "α-cristobalite SiO₂(101) with 4.9 single silanols per nm²", "r²SCAN+rVV10": -1.23, "CCSD(T) on a cluster": -1.31, "HSE06-D3(BJ)": -1.2, "rev-vdW-DF2": -1.16, "RPBE": -0.61, "ωB97M-V on a cluster": -1.29}, {"member": "β-Si₃N₄(0001) with 6.0 NH₂ and 6.0 NH per nm²", "r²SCAN+rVV10": -0.76, "HSE06-D3(BJ)": -0.81, "rev-vdW-DF2": -0.75, "RPBE": -0.14}], "agreement": {"margin": 0.03, "all methods but CCSD(T) on a cluster and RPBE and ωB97M-V on a cluster": {"on_each_member's_sign": {"agree": 6, "disagree": 0}, "on_each_pair's_order": {"agree": 14, "disagree": 0, "too_close_to_tell": 1}}, "all methods": {"on_each_member's_sign": {"agree": 5, "disagree": 1}, "on_each_pair's_order": {"agree": 13, "disagree": 1, "too_close_to_tell": 1}}, "HSE06-D3(BJ) against r²SCAN+rVV10": {"on_each_member's_sign": {"agree": 6, "disagree": 0}, "on_each_pair's_order": {"agree": 15, "disagree": 0}, "mean_difference": -0.025, "mean_absolute_difference_as_percent_of_the_mean_size": 4.1, "mean_absolute_difference_in_changes_between_members_as_percent_of_their_mean_size": 13.3}, "rev-vdW-DF2 against r²SCAN+rVV10": {"on_each_member's_sign": {"agree": 6, "disagree": 0}, "on_each_pair's_order": {"agree": 14, "disagree": 0, "too_close_to_tell": 1}, "mean_difference": 0.0333, "mean_absolute_difference_as_percent_of_the_mean_size": 6.2, "mean_absolute_difference_in_changes_between_members_as_percent_of_their_mean_size": 15.7}, "RPBE against r²SCAN+rVV10": {"on_each_member's_sign": {"agree": 5, "disagree": 1}, "on_each_pair's_order": {"agree": 13, "disagree": 1, "too_close_to_tell": 1}, "mean_difference": 0.668, "mean_absolute_difference_as_percent_of_the_mean_size": 65.3, "mean_absolute_difference_in_changes_between_members_as_percent_of_their_mean_size": 44.3}, "CCSD(T) on a cluster against r²SCAN+rVV10": {"on_each_member's_sign": {"agree": 2, "disagree": 0}, "on_each_pair's_order": {"agree": 1, "disagree": 0}, "mean_difference": -0.045, "mean_absolute_difference_as_percent_of_the_mean_size": 6.1, "mean_absolute_difference_in_changes_between_members_as_percent_of_their_mean_size": 7.1}, "ωB97M-V on a cluster against r²SCAN+rVV10": {"on_each_member's_sign": {"agree": 2, "disagree": 0}, "on_each_pair's_order": {"agree": 1, "disagree": 0}, "mean_difference": -0.01, "mean_absolute_difference_as_percent_of_the_mean_size": 6.8, "mean_absolute_difference_in_changes_between_members_as_percent_of_their_mean_size": 10.2}}}]}